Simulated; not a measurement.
{"formula": "Ca2I3Br", "space_group": "P-3m1", "property": "refractive index and optical absorption", "method": {"name": "r²SCAN+rVV10 by independent particles, moved to HSE06's gap, without excitons, local fields, phonons or spin–orbit coupling", "program": "dft", "known_error": "In our tests on 54 crystals with direct gaps over 1.2 eV, it missed the refractive index measured below the gap by 3% on average, while Abbe numbers were about a quarter too high, and absorption near the edge was often only half the measured."}, "notes": ["Local fields would lower the index and the absorption most for light polarised perpendicular to its layers. In our tests on four layered semiconductors, that index less the one within the layers was 0.2 to 0.6 too high, so a large birefringence may be half the real one, and a small one many times too small or of the wrong sign. If p, d or f levels of I form a band edge, spin–orbit coupling mixes them, which can brighten a weak or forbidden transition, though not one that parity forbids.", "The onsets rest on HSE06's gap, which is too narrow in such halides, and leave out excitons, which lower a real edge and so take back part of that error. In our tests on five, that gap lay from 1.5 eV under the measured edge of absorption to 0.3 above it.", "The remaining notes are on the crystal's structure and ground state.", "The gap of a halide in r²SCAN+rVV10 is typically 25 to 35% too narrow, by our tests.", "With spin–orbit coupling a gap in r²SCAN+rVV10 is usually too narrow, so it needn't be nearer the real one than the gap without."], "caution": "Some of these results are doubtful; see the notes after them.", "structure": {"cell": {"a": 8.8, "c": 6.911}, "sites": [["Ca", "1a", 0, 0, 0], ["Ca", "3e", 0.5, 0, 0], ["I", "6i", 0.1666, 0.8334, 0.2616], ["Br", "2d", "1/3", "2/3", 0.7886]], "relaxed_in": "r²SCAN+rVV10", "starting_structure": "a calculated one from the Alexandria database"}, "values": {"refractive_index_at_long_wavelengths": 1.89, "electronic_permittivity": 3.56, "refractive_index_at_589_nm": 1.93, "refractive_index_at_589_nm_by_polarisation": {"across c": 1.94, "along c": 1.92}, "birefringence_at_long_wavelengths": 0.018, "birefringence_at_589_nm": 0.02, "abbe_number": 26, "onset_of_direct_absorption_at_1_per_μm_eV": 5.04, "onset_above_band_gap_eV": 0.23, "onset_of_direct_absorption_at_10_per_μm_eV": 5.48, "direct_absorption_at_589_nm_per_μm": 0, "efficiency_of_an_ideal_solar_cell_0.5_μm_thick_by_direct_absorption_percent": 0.0}, "ground_state": {"method": "r²SCAN+rVV10", "program": "dft", "energy_above_hull_meV_per_atom": 7, "magnetic_order": "none"}, "notes_on_the_results": {"notes": ["Every transition is moved up by 0.68 eV, which makes the least direct gap 4.81 eV, as in HSE06. That is also its band gap.", "The transition across r²SCAN+rVV10's least direct gap, at Γ, is weak: its Kane energy 2|p|²/m is 0.36 eV, as a mean over polarisations (0.02 across c and 1.0 along c). That is summed over the 3 transitions within about 0.03 eV of the lowest. The first transition at that point whose mean Kane energy is 1 eV or more lies 0.80 eV higher.", "The polarisations' onsets lie close together: their spread, from where one reaches 1 per μm to where all do, is 0.07 eV.", "Up to 12 eV, the mean ε₂, smoothed by 0.1 eV, has peaks of 6.7 at 7.3 eV and 3.6 at 10.5 eV.", "Spin–orbit coupling, which is left out, narrows the least direct gap by 0.29 eV, and may move the onsets by as much."]}, "run_times": {"this_property": ["HSE06 single point with band energies (12 atoms, 18 k-points, bands at 2 k-points): 22 s on 16 vCPUs (Intel Xeon).", "r²SCAN+rVV10 single point with independent-particle optics (12 atoms, 48 k-points, 176 bands, k·p interpolation between the k-points): 39 s on 4 vCPUs (AMD EPYC).", "r²SCAN+rVV10 single point with independent-particle optics (12 atoms, 48 k-points, 1 k-point for the optics, 56 empty bands): 22 s on 4 vCPUs (AMD EPYC).", "Together these used 9.9 vCPU-minutes."]}}